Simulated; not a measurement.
{"formula": "Sr(OH)I", "space_group": "Pnma", "property": "electric field gradients and quadrupole couplings", "method": {"name": "r²SCAN", "program": "dft", "known_error": "In our tests on 74 crystals, 83 quadrupole couplings of various elements lay typically 10% from the measured ones, and within 25% four times in five, though small ones can be far off."}, "notes": ["The gradients are for atoms at rest. Vzz is the tensor's principal value of largest size. A coupling is the size of eQVzz/h, for the isotope's tabulated quadrupole moment Q (Stone, IAEA, INDC(NDS)-0833, 2021).", "Spin–orbit coupling is left out, which can move the gradients at and beside I. In our tests it moved some heavy elements' by next to nothing, and Bi's in Bi₂Se₃ by over half.", "Our tests had no ²H. Where water or a CH₃, NH₃ or NH₄ group turns, a measured coupling is an average, and can be far smaller.", "The remaining notes are on the crystal's structure and ground state.", "The gap in r²SCAN is typically 20 to 30% too narrow, by our tests.", "With spin–orbit coupling a gap in r²SCAN is usually too narrow, so it needn't be nearer the real one than the gap without."], "values": {"sites": {"Sr": {"Vzz_1e21_V_per_m2": 7.84, "asymmetry": 0.8, "isotope": "87Sr", "quadrupole_coupling_size_MHz": 57.8, "highest_NQR_line_MHz": 9.11}, "O": {"Vzz_1e21_V_per_m2": 13.1, "asymmetry": 0.02, "isotope": "17O", "quadrupole_coupling_size_MHz": 8.13, "highest_NQR_line_MHz": 2.44}, "H": {"Vzz_1e21_V_per_m2": 4.5, "asymmetry": 0.01, "isotope": "2H", "quadrupole_coupling_size_MHz": 0.311, "highest_NQR_line_MHz": 0.234}, "I": {"Vzz_1e21_V_per_m2": -3.11, "asymmetry": 0.7, "Vzz_axis": "at 46° to the line to its nearest atom, an H", "isotope": "127I", "quadrupole_coupling_size_MHz": 51.8, "highest_NQR_line_MHz": 14.4}}}, "structure": {"cell": {"a": 7.754, "b": 4.26, "c": 10.823}, "sites": [["Sr", "4c", 0.1779, 0.25, 0.0792], ["O", "4c", 0.3678, 0.25, 0.4692], ["H", "4c", 0.2834, 0.25, 0.4037], ["I", "4c", 0.4736, 0.25, 0.8203]], "relaxed_in": "r²SCAN", "starting_structure": "a calculated one from the Materials Project"}, "ground_state": {"method": "r²SCAN", "program": "dft", "energy_above_hull_meV_per_atom": 0, "magnetic_order": "none"}, "notes_on_the_results": {"notes": ["By Löwdin's projections, I's p orbital along the axis of Vzz holds 1.81 electrons, and the two across it 1.80 each on average. These counts move charge from anions to cations, so they compare only between sites with like neighbours, and to about 0.03 electron. In our tests an imbalance of under 0.2 electron followed the gradient poorly."]}, "run_times": {"this_property": ["r²SCAN single point with electric field gradients (16 atoms, 120 k-points): 27 s on 4 vCPUs (AMD EPYC).", "r²SCAN single point (16 atoms, 120 k-points): 19 s on 4 vCPUs (AMD EPYC).", "Together these used 3.1 vCPU-minutes."]}}